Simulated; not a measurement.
{"formula": "ZnSbF7", "space_group": "Imma", "property": "Seebeck coefficient against doping and temperature", "of": {"carriers": "electrons"}, "method": {"name": "Boltzmann equation at a constant relaxation time, on HSE06's bands with spin–orbit coupling, as our own script fitted them to its levels and r²SCAN's", "program": "The DFT code and BoltzTraP2 26.3.1", "known_error": "In our only tests with gaps over 1 eV in r²SCAN, on three oxides and TiCoSb, whose gaps reach 2.2 eV, it fell short of all 14 measured coefficients, typically by a third."}, "notes": ["BoltzTraP2 interpolated the bands from 80 k-points that symmetry leaves distinct, and misses further points near the edges by about 1 meV.", "Each mass is that of one parabolic band with as many electrons and the same conductivity or Seebeck coefficient.", "The values without an axis are for grains of all orientations side by side.", "While one sign of carrier conducts, the coefficient depends on how the relaxation time changes with energy, and not on its length. The second set of values has scattering in proportion to the density of states, which in doped crystals missed measurements by more, nearly always falling short, and sometimes had the wrong sign.", "The highest power factor is sought among the dopings of 10¹⁷ to 10²¹ per cm³ that give the coefficient the carriers' own sign, and leave the Fermi level within 0.5 eV of the gap.", "Doping only moves the Fermi level in the static crystal's bands, which is crude at 10²¹ per cm³. Phonon drag and polarons are left out, and whether the crystal can be so doped or so heated isn't calculated.", "The remaining notes are on the crystal's structure and ground state.", "The gap of a halide in r²SCAN is typically 25 to 35% too narrow, by our tests."], "structure": {"cell": {"a": 7.205, "b": 11.251, "c": 7.011}, "sites": [["Zn", "4c", 0.25, 0.25, 0.25], ["Sb", "4a", 0, 0, 0], ["F", "4e", 0, 0.25, 0.3286], ["F", "8h", 0, 0.0364, 0.7412], ["F", "16j", 0.1875, 0.118, 0.0432]], "relaxed_in": "r²SCAN", "starting_structure": "a guess, made by putting other elements into another crystal's structure, and relaxing or resizing it with learned potentials"}, "values": {"net_doping_per_cm3": [1e+18, 1e+19, 1e+20, 1e+21], "seebeck_coefficient_microvolt_per_K": {"300 K": [-450, -256, -94, -24], "600 K": [-540, -343, -160, -46], "900 K": [-594, -396, -206, -65]}, "seebeck_coefficient_with_scattering_by_density_of_states_microvolt_per_K": {"300 K": [-399, -209, -64, -9], "600 K": [-490, -294, -118, -18], "900 K": [-541, -344, -157, -27]}, "seebeck_coefficient_by_axis_microvolt_per_K": {"a": {"300 K": [-449, -256, -94, -23], "600 K": [-540, -343, -160, -46], "900 K": [-593, -395, -206, -66]}, "b": {"300 K": [-450, -256, -95, -24], "600 K": [-541, -344, -161, -48], "900 K": [-595, -398, -208, -68]}, "c": {"300 K": [-449, -256, -94, -22], "600 K": [-539, -343, -159, -44], "900 K": [-592, -395, -205, -62]}}, "conductivity_over_relaxation_time_1e18_per_ohm_m_s": {"300 K": [0.039, 0.39, 3.8, 30], "600 K": [0.038, 0.37, 3.7, 30], "900 K": [0.036, 0.36, 3.5, 29]}, "conductivity_over_relaxation_time_by_axis_1e18_per_ohm_m_s": {"a": {"300 K": [0.043, 0.42, 4.1, 32], "600 K": [0.041, 0.41, 4.0, 32], "900 K": [0.039, 0.39, 3.8, 31]}, "b": {"300 K": [0.042, 0.42, 4.1, 34], "600 K": [0.041, 0.41, 4.0, 33], "900 K": [0.039, 0.39, 3.8, 33]}, "c": {"300 K": [0.032, 0.32, 3.1, 24], "600 K": [0.031, 0.31, 3.0, 24], "900 K": [0.03, 0.3, 2.9, 23]}}, "fermi_level_above_the_conduction_band_bottom_eV": {"300 K": [-0.07, 0.0, 0.1, 0.45], "600 K": [-0.19, -0.07, 0.08, 0.44], "900 K": [-0.34, -0.16, 0.04, 0.43]}, "conductivity_mass_in_electron_masses": {"300 K": [0.72, 0.73, 0.75, 0.94], "600 K": [0.75, 0.75, 0.77, 0.95], "900 K": [0.78, 0.78, 0.8, 0.97]}, "seebeck_mass_in_electron_masses": {"300 K": [0.71, 0.71, 0.72, 0.78], "600 K": [0.72, 0.72, 0.72, 0.77], "900 K": [0.72, 0.72, 0.73, 0.75]}, "highest_power_factor_over_relaxation_time_1e10_W_per_m_K2_s": {"300 K": 3.5, "600 K": 9.5, "900 K": 17}, "doping_at_that_power_factor_per_cm3": {"300 K": 5e+19, "600 K": 1e+20, "900 K": 3e+20}, "seebeck_coefficient_at_that_power_factor_microvolt_per_K": {"300 K": -130, "600 K": -136, "900 K": -140}, "gap_of_these_bands_eV": 5.71}, "ground_state": {"method": "r²SCAN", "program": "dft", "energy_above_hull_meV_per_atom": 3, "magnetic_order": "none"}, "notes_on_the_results": {"notes": ["The bands are r²SCAN's, corrected by a fit to HSE06's own levels at 36 k-points. Near the edges the fit misses a point that is left out of it by about 1 meV, on average.", "The bands have a gap of 5.71 eV, against a gap of 4.05 eV in r²SCAN with spin–orbit coupling.", "Within 0.3 eV of their bottom, the conduction bands have minima at Γ (one valley)."]}, "run_times": {"this_property": ["r²SCAN+SOC single point with band energies, 4 runs (18 atoms, 32 k-points): from 11 s (bands at 4 k-points) to 31 s (bands at 67 k-points) on 16 vCPUs (AMD EPYC), summing to 74 s.", "Gaussian-process model of a hybrid's correction to the bands, 3 runs: 1 s each on 4 vCPUs (Intel Xeon), summing to 3 s.", "HSE06+SOC single point with band energies, 3 runs (18 atoms, 16 k-points, light settings): from 1.7 min (bands at 9 k-points) to 2.3 min (bands at 12 k-points) on 16 vCPUs (AMD EPYC), summing to 5.8 min.", "BoltzTraP2, band interpolation and Boltzmann transport (18 atoms, 6 bands, 80 irreducible k-points): 4 s on 4 vCPUs (Intel Xeon).", "BoltzTraP2, band interpolation and search for valleys (18 atoms, 6 bands, 80 irreducible k-points): 2 s on 4 vCPUs (Intel Xeon).", "Together these used 1.9 vCPU-hours."]}}